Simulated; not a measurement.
{"formula": "Cu3Al", "space_group": "Fm-3m", "property": "core-level shift in X-ray photoemission", "of": {"line": "Al 2p", "reference": "aluminium, in space group 225"}, "method": {"name": "r²SCAN without spin–orbit coupling, with a core electron lifted to the Fermi level on one atom in a supercell of 32 atoms, and the valence electrons relaxed (ΔSCF). Our own script subtracts the reference crystal's result", "program": "VASP 6.6.1", "known_error": "In our tests on 43 lines of metals it missed the measured shifts by 0.3 eV on average, and Pd's and Pt's in intermetallics were about 0.6 too high."}, "notes": ["A positive shift is a higher binding energy than the reference's. The initial-state part is from the level's depth in the ground state, and the screening part is positive where the hole is screened less well than in the reference. Satellites, vibrations and surfaces are left out.", "The level's depth is from the crystal's own cell, and the screening part from two runs of the supercell with the same settings, with the hole and without. There the hole's atom is a species of its own, and the others may have softer PAW files.", "The reference was calculated at its measured structure.", "The remaining notes are on the crystal's structure and ground state.", "A real form can lie above another if it is made at high pressure or temperature. DFT can also misrank two forms, as r²SCAN puts rutile above anatase, and hcp Co above bcc."], "structure": {"cell": {"a": 5.781}, "sites": [["Cu", "4a", 0, 0, 0], ["Cu", "8c", 0.25, 0.25, 0.25], ["Al", "4b", 0.5, 0.5, 0.5]], "relaxed_in": "r²SCAN", "starting_structure": "a calculated one from the Materials Project"}, "values": {"binding_energy_from_the_fermi_level_eV": 72.62, "binding_energy_shift_eV": -0.08, "initial_state_part_eV": -0.41, "screening_part_eV": 0.33, "counted_from": "the Fermi level", "reference_counted_from": "the Fermi level"}, "ground_state": {"method": "r²SCAN", "program": "our DFT code", "energy_above_hull_meV_per_atom": 17, "magnetic_order": "none"}, "notes_on_the_results": {"notes": ["The remaining notes are on the crystal's structure and ground state.", "The crystal lies 17 meV per atom above another structure of this formula, one from the Materials Project in space group Pmmn."]}, "run_times": {"this_property": ["VASP, r²SCAN ground state with its core levels, 2 runs: 12 s (1 atom, 23×23×23 k-mesh) and 29 s (4 atoms, 16×16×16 k-mesh) on 16 vCPUs (AMD EPYC).", "VASP, r²SCAN ΔSCF core-level binding energy from a ground state and a core-hole run, 2 runs (4×4×4 k-mesh): 77 s (27 atoms) and 2.5 min (32 atoms) on 16 vCPUs (AMD EPYC).", "Together these used 71 vCPU-minutes.", "Its runs, timed or not, include those on its reference."]}}